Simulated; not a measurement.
{"formula": "TaNb2Ga2", "space_group": "P4/mbm", "property": "orbital make-up of the electronic states", "method": {"name": "r²SCAN, with Löwdin's projections of the states", "program": "our DFT code", "known_error": "In our tests on 61 crystals, our DFT code and VASP agreed within 0.05 eV on a centre and 1 point on a share nine times in ten, but another choice of orbitals often changes a share by 10 to 60% of itself, and typically moves a centre by 0.1 eV, or by 0.3 for an early metal's d and 0.7 for a metal's p."}, "notes": ["Our DFT code projects the states on free atoms' orbitals, made orthogonal by Löwdin's method, and our own script averages over energy, so counts and shares are approximate.", "A shell's centre is the mean energy of the middle 80% of its filled states, over all its element's atoms, and its marks are the means around their 10% and 90% points. Its count includes its share of the bonds, so a formally empty shell has one too.", "Energies are from the Fermi level, and states are counted down to −17 eV. A shell may have gaps between its marks, so its centre is a mean and needn't be a level. Weight in a distant band can pull a mark far out, and the centre too.", "Densities of states are of both spins, and are converged to about 5%, except beside narrow peaks and in dips. Those at the Fermi level are averaged over about 0.1 eV, so beside a steep edge they take in its tail.", "The rest of the states lies in shells that aren't named, such as most elements' outer s, or in no orbital, as between the atoms. Most metals' empty p shells aren't projected on, so their neighbours' counts and shares take in part of that weight.", "These states are calculated without spin–orbit coupling, which would split Ta 5d."], "structure": {"cell": {"a": 6.884, "c": 3.506}, "sites": [["Ta", "2a", 0, 0, 0], ["Nb", "4h", 0.1756, 0.6756, 0.5], ["Ga", "4g", 0.3744, 0.8744, 0]], "relaxed_in": "r²SCAN", "starting_structure": "a calculated one from the Open Quantum Materials Database"}, "values": {"filled_shells": {"Ta 5d": {"electrons_per_atom": 3.9, "centre_eV": -1.76, "lower_mark_eV": -4.5, "upper_mark_eV": -0.5}, "Nb 4d": {"electrons_per_atom": 4.3, "centre_eV": -2.01, "lower_mark_eV": -5.3, "upper_mark_eV": -0.6}, "Ga 4s": {"electrons_per_atom": 1.0, "centre_eV": -7.24, "lower_mark_eV": -9.1, "upper_mark_eV": -3.9}, "Ga 4p": {"electrons_per_atom": 2.3, "centre_eV": -2.95, "lower_mark_eV": -6.5, "upper_mark_eV": -1.3}}, "states_at_the_fermi_level_per_eV_per_atom": 0.35, "mean_states_per_eV_per_atom_in_ranges_from_the_fermi_level": {"−1.5 to 0 eV": 0.83, "−0.3 to 0 eV": 0.42, "0 to 0.3 eV": 0.29, "0 to 1.5 eV": 0.4}, "shares_at_the_fermi_level_percent": {"Nb 4d": 62, "Ta 5d": 24, "Ga 4p": 9, "the rest": 5}, "states_at_the_fermi_level_per_eV_per_atom_of_its_element": {"Ta 5d": 0.43, "Nb 4d": 0.54, "Ga 4s": 0.004, "Ga 4p": 0.076}}, "ground_state": {"method": "r²SCAN", "program": "our DFT code", "energy_above_hull_meV_per_atom": 0, "magnetic_order": "none"}, "notes_on_the_results": {"notes": ["Within 1.5 eV of the Fermi level the density of states, per eV and atom and averaged over about 0.1 eV, is highest (1.57) at −1.30 eV. It stays above half of that from −2.38 to −1.02 eV, which reaches beyond those 1.5 eV. Within 1.5 eV of the Fermi level it is lowest (0.26) at +0.30 eV."]}, "run_times": {"this_property": ["Our DFT code, r²SCAN single point with density of states (10 atoms, 250 k-points, 1,900-point k-mesh for the density of states): 18 s on 16 vCPUs (AMD EPYC)."]}}